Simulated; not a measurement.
{"formula": "GaAl2N3", "space_group": "Cc", "property": "point defect", "of": {"defect": "Mg on Ga's site"}, "method": {"name": "DD-RSH-CAM supercell at one k-point, with the atoms held where r²SCAN left them after a search in PBEsol, and corrected for its size", "program": "VASP 6.6.1, with our DFT code for the band gap and the permittivities, and pydefect 0.10.1 for the correction", "known_error": "Four deep acceptors' levels were 0.4 to 1.2 eV deeper than measured."}, "notes": ["Charges from +1 to −1 were calculated, in a supercell of 96 atoms whose images lie 10.8 Å apart. There, at one mean-value k-point, away from Γ, VASP relaxed nine defect structures with PBEsol, and then, with r²SCAN, the best at each charge that the defect held. A relaxation stops, often at its first step in the second functional, once it is predicted to gain under 4 meV more in the first or 8 meV in the second, and that gain is counted. One that runs out of steps may have up to 50 meV left. The size correction (after Kumagai and Oba) uses a static permittivity of 8.5 to 8.6 by axis.", "VASP then ran DD-RSH-CAM on four of the defect's structures and on the perfect cell, with the atoms held. Those are the states that were stable in r²SCAN or might become so, and the hybrid hasn't tested any other charge. The valence-band top is the perfect cell's highest level, moved by r²SCAN's step from its k-point to the true top, and the gap of 5.3 eV is DD-RSH-CAM's by our DFT code. DD-RSH-CAM's share of exact exchange falls from 100% at short range to 22% at long range, which is the inverse of the crystal's electronic permittivity, and is half way between at 0.3 Å.", "Only the nearest neighbours are listed, so longer bonds may be left out.", "The remaining notes are on the crystal's structure and ground state.", "The gap in r²SCAN is typically 20 to 30% too narrow, by our tests."], "structure": {"cell": {"a": 5.403, "b": 9.359, "c": 5.404, "beta": 109.48}, "sites": [["Ga", "4a", 0, 0.0844, 0], ["Al", "4a", 0, 0.2512, 0.4998], ["Al", "4a", 0.4993, 0.0831, 0.4998], ["N", "4a", 0.3692, 0.4123, 0.118], ["N", "4a", 0.3716, 0.245, 0.6281], ["N", "4a", 0.3837, 0.083, 0.1286]], "relaxed_in": "r²SCAN", "starting_structure": "a calculated one from the Alexandria database"}, "values": {"host_band_gap_eV": 5.34, "stable_charges": [0, -1], "further_charges_may_be_stable": true, "transition_levels": [{"charges": "0/-1", "above_valence_band_eV": 1.22, "below_conduction_band_eV": 4.12}]}, "ground_state": {"method": "r²SCAN", "program": "our DFT code", "energy_above_hull_meV_per_atom": 18, "magnetic_order": "none"}, "notes_on_the_results": {"notes": ["As the Fermi level rises through the gap, the defect's charge goes from 0 to −1. (0/−1) lies 1.22 eV above the valence-band top and 4.12 eV below the conduction-band bottom. No positive state was found to be stable in the gap (but no starting structure put a second hole into the first one's distortion).", "Counting from the valence-band top, the study from r²SCAN's energies, in HSE06's gap of 4.6 eV, has (0/−1) at 0.99 eV. That puts (0/−1) 3.58 eV below HSE06's conduction-band bottom. That study's energy at a charge of 0 isn't plain r²SCAN's, whose self-interaction tends to spread a carrier. The trapped hole's energy is taken from its orbital, as calculated in the same structure without that carrier.", "At a charge of −1, it has 4 N at 2.03 Å, where Ga had 4 N at 1.95 Å. At a charge of 0, with one unpaired electron and 63% of the atoms' spin on one N, it has 4 N at 2.01 to 2.17 Å, where Ga had 4 N at 1.95 Å.", "With self-interaction taken out, the study in r²SCAN traps a hole 0.99 eV from the valence-band top, at a charge of 0. Methods can differ by half an eV or more on such a carrier, even on one structure.", "The remaining notes are on the crystal's structure and ground state.", "Another structure of this formula, one from the Materials Project in space group Cm, lies 12 meV per atom below the crystal."]}, "run_times": {"this_property": ["Our DFT code, r²SCAN DFPT permittivity and Born charges with their ground state (12 atoms, 80 k-points, further k-points of its own for the field's response): 24 s on 16 vCPUs (Intel Xeon).", "Our DFT code, RPA@r²SCAN dielectric matrix at one q-point with its ground state (12 atoms, 5 k-points, 1,156 empty bands, 150 eV screening cutoff): 19 s on 16 vCPUs (AMD EPYC).", "Our DFT code, DD-RSH-CAM single point (12 atoms, 36 k-points): 33 s on 16 vCPUs (AMD EPYC).", "Our DFT code, DD-RSH-CAM's screened stand-in single point with band energies (12 atoms, 36 k-points, bands at 1 k-point): 29 s on 16 vCPUs (AMD EPYC).", "Our DFT code, r²SCAN single point (12 atoms, 80 k-points): 8 s on 4 vCPUs (AMD EPYC).", "Our DFT code, HSE06 single point with band energies (12 atoms, 36 k-points, bands at 1 k-point): 21 s on 16 vCPUs (AMD EPYC).", "Our DFT code, r²SCAN single point with band energies (12 atoms, 135 k-points, bands at 4 k-points): 12 s on 4 vCPUs (AMD EPYC).", "Our DFT code, r²SCAN DFPT Γ-point phonons, permittivity and Born charges with their ground state (12 atoms, 80 k-points, further k-points of its own for the field's response): 26 s on 16 vCPUs (AMD EPYC).", "pydefect, finite-size charge corrections, 14 runs: 2 to 4 s each on 4 vCPUs (AMD EPYC), summing to 37 s.", "Its runs, timed or not, include those on the perfect crystal, and the semilocal search for the defect's structures."]}}